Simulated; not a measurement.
{"formula": "KNaCdO2", "space_group": "C2/m", "property": "band gap", "method": {"name": "HSE06, without phonons or spin–orbit coupling, but for the values that name the coupling", "program": "dft", "known_error": "In our tests on 31 oxides and halides of Zn, Cd, Ga, In, Ge, Sn or Sb, HSE06's gap was nearly always narrower than the measured one, by 0.55 eV on average."}, "notes": ["Coordinates of k are in the reciprocal axes of the conventional cell."], "caution": "The crystal's structure or ground state is in some doubt; see the notes after the results.", "values": {"band_gap_eV": 2.17, "gap_type": "indirect", "valence_top_at": "zone-boundary point k = (0, 0, 0.5)", "conduction_bottom_at": "Γ", "least_direct_gap_eV": 2.21, "least_direct_gap_at": "Γ", "band_gap_with_spin_orbit_eV": 2.17}, "structure": {"cell": {"a": 12.915, "b": 3.586, "c": 8.096, "beta": 107.57}, "sites": [["K", "4i", 0.1932, 0, 0.1454], ["Na", "4i", 0.1695, 0, 0.5354], ["Cd", "4i", 0.4727, 0, 0.2643], ["O", "4i", 0.1269, 0, 0.7953], ["O", "4i", 0.3593, 0, 0.6429]], "relaxed_in": "r²SCAN", "starting_structure": "a calculated one from the Alexandria database"}, "ground_state": {"method": "r²SCAN", "program": "dft", "energy_above_hull_meV_per_atom": 22, "band_gap_eV": 1.21, "magnetic_order": "none"}, "notes_on_the_results": {"notes": ["Spin–orbit coupling doesn't change the gap in r²SCAN on this structure, and so is taken not to change HSE06's.", "The remaining notes are on the crystal's structure and ground state.", "Another structure of this formula, one from our own calculations in space group C2/c, lies 21 meV per atom below the crystal."]}, "run_times": {"this_property": ["HSE06 single point with band energies (10 atoms, 96 k-points, bands at 2 k-points): 25 s on 16 vCPUs (Intel Xeon).", "r²SCAN+SOC single point with band energies (10 atoms, 60 k-points, with a search for the band edges over many further k-points): 18 s on 16 vCPUs (Intel Xeon).", "Together these used 11 vCPU-minutes.", "Of these, the runs added for a study of the band edges with spin–orbit coupling (methods run: r²SCAN+SOC) used 4.8 vCPU-minutes.", "A calculation may also rest on runs that weren't added for it."]}}